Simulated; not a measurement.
{"formula": "MnGa2Br2Cl6", "space_group": "C2/m", "property": "effective masses", "method": {"name": "r²SCAN+U+rVV10 without spin–orbit coupling or phonons, as the bare bands' conductivity masses, averaged over each edge's carriers at 300 K", "program": "The DFT code and BoltzTraP2 26.3.1"}, "notes": ["A carrier's mass is the harmonic mean over directions.", "The distance to the next band is the least at one k-point, among the states within 0.1 eV of the edge.", "The moments are held in their order, which a real crystal may have lost at 300 K. Another order, even of nearly the same energy, can halve or double a heavy mass.", "These masses can depend strongly on the U, and with the same U two codes differed by a quarter in one of our tests. Real carriers in such a crystal may hop as small polarons, which are left out.", "The remaining notes are on the crystal's structure and ground state.", "In our tests on five chlorides and bromides, the gap in r²SCAN with a U was up to 1.5 eV too narrow.", "r²SCAN+U+rVV10 can choose the wrong magnetic order, or give one to a crystal that really has none."], "caution": "Some of these results are doubtful; see the notes after them.", "values": {"electron_mass_mₑ": 0.6, "electron_masses_by_direction_mₑ": {"at 11° from the normal to the bc plane": 0.42, "at 11° from c": 0.75, "along b": 0.77}, "electron_density_of_states_mass_mₑ": 0.59, "effective_density_of_conduction_states_at_300_K_per_cm3": 1.1e+19, "distance_to_the_next_conduction_band_of_its_spin_eV": 0.37, "hole_mass_mₑ": 7.1, "hole_masses_by_direction_mₑ": {"at 17° from c": 5.2, "at 17° from the normal to the bc plane": 6.0, "along b": 16}, "hole_density_of_states_mass_mₑ": 8.8, "effective_density_of_valence_states_at_300_K_per_cm3": 6.6e+20, "distance_to_the_next_valence_band_of_its_spin_eV": 0.0}, "structure": {"cell": {"a": 12.009, "b": 8.458, "c": 5.953, "beta": 94.5}, "sites": [["Mn", "2a", 0, 0, 0], ["Ga", "4i", 0.1959, 0, 0.6346], ["Br", "4i", 0.3796, 0, 0.7546], ["Cl", "4i", 0.1806, 0, 0.2624], ["Cl", "8j", 0.0973, 0.199, 0.7608]], "relaxed_in": "r²SCAN+U+rVV10 (U = 1.7 eV on Mn)", "starting_structure": "a calculated one from the Open Quantum Materials Database"}, "ground_state": {"method": "r²SCAN+U+rVV10", "program": "dft", "energy_above_hull_meV_per_atom": 1, "magnetic_order": "antiferromagnetic", "kind_of_order_is_decided_in_this_method": false}, "notes_on_the_results": {"notes": ["The magnetic cell is twice as large as the crystal's primitive cell. That folds the bands, so the next band can be the same one, brought from another wavevector.", "The remaining notes are on the crystal's structure and ground state.", "The magnetic order is undecided, since the lowest states are too close to rank with confidence.", "The gap depends on the order: in r²SCAN+U+rVV10 and on the same k-points, another state, with a net moment of 5.0 μB per formula unit, has a gap that is 0.09 eV narrower."], "on_the_method": {"known_error": "We have no test on magnets or on bands as narrow as its holes', whose masses depend strongly on the functional and the U, and whose real carriers often hop as small polarons."}}, "run_times": {"this_property": ["r²SCAN+U+rVV10 single point with band energies, 6 runs (22 atoms, 72 k-points, spin-polarised): from 21 s (bands at 5 k-points) to 3.5 min (bands at 320 k-points) on 16 vCPUs (Intel Xeon), summing to 10 min.", "BoltzTraP2, band interpolation and Boltzmann transport (22 atoms, 22 bands, 482 irreducible k-points): 21 s on 4 vCPUs (AMD EPYC).", "Together these used 2.7 vCPU-hours."]}}